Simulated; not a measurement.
{"film": "hydrogenated amorphous silicon carbide (SiC:H) with 42% H", "gas": "CO", "method": "Plane-wave PAW DFT in VASP 6.6.1, at Γ, in fixed periodic cells with one neutral molecule or atom of the gas. The learned potential PET-MAD-S 1.6, with D3, proposed the sites and paths, and chose the optimiser's steps. Any structure here was then relaxed on r²SCAN+rVV10's own forces, with a cutoff of 400 eV and VASP's standard PAW datasets for most non-metals. Those settings also gave the vibrations, and leave multiple bonds such as N₂'s about 1% too long. Energies are single points at those structures, with more accurate datasets and a cutoff of 600 eV, in r²SCAN+rVV10, rev-vdW-DF2, PBE0-D3(BJ) and r²SCAN. The last lacks long-range dispersion, and any of them may prefer another site or path than the first's. Spin is assumed to be absent. Energies have no zero-point or thermal term, unless they say so.", "cells": "The film is modelled by 5 periodic cells, with no surface, which were chosen from 12 for a low energy and a wide gap. Each was built from chosen groups, with no dangling bond, by Wooten, Winer and Weaire's bond switching on our own rough springs, at a chosen 1.95 g/cm³, so its chemistry is assumed, and a deposited film has more defects. The learned potential PET-MAD-S 1.6 then relaxed each, with or without a brief anneal, and kept whichever of 70 or more local disturbances lowered it, and r²SCAN+rVV10 relaxed it to zero stress. This case tried 5 of them, with their atoms relaxed again in VASP.", "check_against_measurements": "This case has no verdict of its own. r²SCAN+rVV10's medians, with zero-point energy, were compared with measurements by marks that were set beforehand. For He, Ne, H₂, O₂, Ar and N₂ in plain, melt-quenched amorphous SiO₂ they're 0.07 eV from silica glass's heats of solution on average, and five bind too strongly. That passes the mark of 0.1 eV, but is 64% of their mean size, so it shows little more than that they're small. SiO₂ of ordinary density that was built by bond switching does the same.", "known_errors": "These are in r²SCAN+rVV10, with percentages of the values' mean size. A case's cells scatter by 0.12 eV (33%) on average, as a standard deviation, so a median of five is itself rough. In cells of 22 films, nearly all of light elements, eight k-points, relaxing at the final settings, or single points in a second code (our DFT code) each moved the value by at most 0.006 eV (under 2%) on average, as did eight copies of the cell with one molecule, in the learned potential. A harder search from another seed found a site more than 0.05 eV lower in 1 of 30 cells, by 0.38 eV (57% of that one).", "film_alone": {"atoms_in_a_cell": {"Si": 40, "C": 44, "H": 60}, "density_g_per_cm3": 1.96, "median_gap_at_Γ_eV": {"r²SCAN+rVV10": 3.07, "rev-vdW-DF2": 2.79, "PBE0-D3(BJ)": 4.47, "r²SCAN": 3.1}}, "definitions": "A cell's energy of solution is that of moving one molecule or atom from the vacuum to the lowest site found in that cell, and is negative where it binds. The gas has to stay whole, with no new covalent bond, though it may bind to a metal's ion, and H₂O, NH₃, HF and H₂ to any cation. The potential relaxed it from dozens of starts in each cell, and r²SCAN+rVV10 from the lowest few of those. A real film also has rare sites that cells so small lack, which could hold the first of a gas more tightly. The gas's vibrations are harmonic, with the film held. One whose force constant is negative or under 0.05 eV/Å² is listed as soft, and is raised to that wherever it's used. The film's strain energy is that of its atoms as they stand, with the gas taken away, minus the relaxed film's. Two of the film's atoms count as bonded up to 0.33 Å beyond their covalent radii's sum, but not a metal to a metal, Si or Ge, nor two cations that only share an edge. A bond is listed as broken or made only if their distance also changes by more than 0.5 Å.", "cells_with_a_value": 5, "doubts": ["Some of these results are doubtful; see the notes after them."], "free_gas_in_r²SCAN+rVV10": {"bonds_Å": [1.135], "wavenumbers_per_cm": [2190]}, "median_energy_of_solution_eV": {"r²SCAN+rVV10": -0.09, "rev-vdW-DF2": -0.03, "PBE0-D3(BJ)": -0.09, "r²SCAN": 0.18}, "methods_with_dispersion_agree": {"on_the_sign": true, "spread_eV": 0.06, "as_a_percent_of_r²SCAN+rVV10's": 67}, "r²SCAN+rVV10's_median_with_the_gas's_zero-point_energy_eV": -0.05, "by_cell": {"cell 1": {"energy_above_the_free_gas_eV": {"r²SCAN+rVV10": -0.03, "rev-vdW-DF2": 0.03, "PBE0-D3(BJ)": -0.05, "r²SCAN": 0.28}, "r²SCAN+rVV10": {"zero-point_energy_above_the_free_gas's_eV": 0.04, "gas's_wavenumbers_per_cm": [90, 110, 160, 180, 210, 2140], "gas's_bonds_Å": [1.14], "nearest_contacts_Å": "C···H 2.24, C···H 2.35, O···H 2.39, C···H 2.45, O···H 2.47, C···H 2.47", "gas's_Bader_charge": -0.07, "from_its_centre_to_the_untouched_film's_nearest_atom_Å": 2.28, "film's_largest_move_Å": "H 0.12", "film's_strain_energy_eV": 0.04, "film's_bonds_changed": "none", "gas's_atoms_from_its_centre_Å": "O -0.15 0.32 0.34; C 0.20 -0.42 -0.45", "film's_atoms_within_4_Å_of_that_centre": "H 0.09 1.00 -2.17; H -0.14 -2.33 0.89; H 1.63 1.49 1.58; H -0.10 2.78 0.07; H 2.42 -1.41 0.60; H -0.17 1.84 2.18; H 2.27 -0.21 -1.78; H -0.68 -2.03 -2.08; H 2.79 1.10 -0.70; H -1.66 2.57 -0.65; H -2.22 1.11 -1.92; C -1.11 -2.72 1.22; H 0.78 -1.15 -2.99; C -0.72 3.12 -0.77; Si -1.61 -1.40 2.53; C -2.83 -0.24 1.77; H 1.58 -3.02 -0.20; Si 1.79 -0.60 2.86; C -0.04 -0.77 3.36; Si 0.11 2.47 -2.41; C 2.31 1.11 2.35; C 3.05 0.54 -1.61; C 2.61 -1.72 1.63; C -0.94 1.96 2.95; Si -2.00 -3.16 -0.43; C -0.96 -3.08 -1.95; Si -2.61 1.54 2.24; C -3.34 -1.84 -0.99; H 3.30 1.06 1.88; C -2.58 0.77 -2.90"}}, "cell 2": {"energy_above_the_free_gas_eV": {"r²SCAN+rVV10": 0.26, "rev-vdW-DF2": 0.36, "PBE0-D3(BJ)": 0.25, "r²SCAN": 0.55}, "r²SCAN+rVV10": {"zero-point_energy_above_the_free_gas's_eV": 0.05, "gas's_wavenumbers_per_cm": [90, 100, 160, 200, 310, 2130], "gas's_bonds_Å": [1.14], "nearest_contacts_Å": "C···H 2.01, C···H 2.31, C···H 2.38, O···H 2.40, O···H 2.49, O···H 2.63", "gas's_Bader_charge": -0.07, "from_its_centre_to_the_untouched_film's_nearest_atom_Å": 2.08, "film's_largest_move_Å": "H 0.18", "film's_strain_energy_eV": 0.11, "film's_bonds_changed": "none", "gas's_atoms_from_its_centre_Å": "O 0.20 0.19 -0.40; C -0.27 -0.25 0.54", "film's_atoms_within_4_Å_of_that_centre": "H -2.03 -0.74 -0.30; H 1.28 0.00 2.23; H 2.34 -0.83 -0.78; H 0.10 1.20 2.38; H -0.86 2.57 -0.05; H -1.03 -2.04 -1.48; H -0.42 1.58 -2.37; H 0.30 -1.51 -2.50; H -1.98 1.46 -1.63; C 1.99 -0.80 2.05; H 1.41 -1.73 1.99; H 1.27 -2.79 -0.36; Si 0.39 3.05 0.61; C -0.77 -1.75 -2.49; Si 3.03 -0.68 0.52; H 1.59 2.29 -1.49; C 0.61 2.16 2.31; C -3.04 -1.11 -0.11; C -1.47 1.38 -2.59; H 1.48 0.50 -3.14; H -1.34 -2.07 2.55; C 1.76 3.07 -0.73; H -0.80 -0.56 3.59; Si -1.66 -0.33 -3.34; H -2.38 0.89 2.77"}}, "cell 3": {"energy_above_the_free_gas_eV": {"r²SCAN+rVV10": -0.24, "rev-vdW-DF2": -0.21, "PBE0-D3(BJ)": -0.24, "r²SCAN": 0.02}, "r²SCAN+rVV10": {"zero-point_energy_above_the_free_gas's_eV": 0.03, "gas's_wavenumbers_per_cm": [50, 70, 130, 140, 150, 2160], "gas's_bonds_Å": [1.138], "nearest_contacts_Å": "C···H 2.40, O···H 2.41, O···H 2.51, C···H 2.67, C···H 2.79, O···H 2.79", "gas's_Bader_charge": -0.04, "from_its_centre_to_the_untouched_film's_nearest_atom_Å": 2.43, "film's_largest_move_Å": "H 0.11", "film's_strain_energy_eV": 0.01, "film's_bonds_changed": "none", "gas's_atoms_from_its_centre_Å": "O 0.44 -0.05 -0.20; C -0.59 0.06 0.27", "film's_atoms_within_4_Å_of_that_centre": "H 0.84 2.25 -0.78; H -1.14 -2.28 0.17; H 1.01 -2.37 -0.94; H 0.73 -1.55 2.34; H -1.84 -1.74 -1.45; H 0.33 2.88 0.73; H -1.53 2.21 -1.34; H -1.20 0.55 2.82; H -1.88 -0.34 -2.53; H 2.49 0.23 2.00; H 2.89 1.12 -0.87; C 0.63 3.20 -0.28; H 0.55 -1.05 -3.14; H -3.44 0.48 -0.44; C -2.31 -1.33 -2.35; H 0.56 2.41 -2.67; H 2.59 -2.51 0.55; H -1.85 -2.16 2.28; C 1.62 -2.98 -1.62; H 1.77 2.65 2.10; Si -1.14 3.61 -0.95; Si -1.27 -3.74 0.37; C 3.83 1.08 -0.31"}}, "cell 4": {"energy_above_the_free_gas_eV": {"r²SCAN+rVV10": -0.35, "rev-vdW-DF2": -0.36, "PBE0-D3(BJ)": -0.37, "r²SCAN": -0.1}, "r²SCAN+rVV10": {"zero-point_energy_above_the_free_gas's_eV": 0.02, "gas's_wavenumbers_per_cm": [50, 50, 70, 70, 120, 2160], "gas's_bonds_Å": [1.138], "nearest_contacts_Å": "O···H 2.60, C···H 2.79, O···H 2.79, O···H 2.80, C···H 2.85, C···H 2.86", "gas's_Bader_charge": -0.02, "from_its_centre_to_the_untouched_film's_nearest_atom_Å": 2.84, "film's_largest_move_Å": "H 0.05", "film's_strain_energy_eV": 0.0, "film's_bonds_changed": "none", "gas's_atoms_from_its_centre_Å": "O -0.35 0.03 0.34; C 0.47 -0.04 -0.45", "film's_atoms_within_4_Å_of_that_centre": "H -1.69 2.26 0.38; H -1.74 -2.31 -0.35; H -0.52 -2.39 1.73; H -1.09 -1.36 -2.45; H 2.26 -1.92 0.95; H 1.59 2.55 -0.89; H 0.61 0.49 3.14; H 0.54 2.21 -2.40; H 3.07 -0.82 -1.05; H 3.17 0.39 1.22; H -2.02 1.03 -2.72; H -2.93 0.76 1.96; H 0.49 0.90 -3.54; H 0.22 -3.63 -0.63; H 1.41 2.96 1.76; C 0.14 -2.84 2.49; C -1.78 3.35 0.36; H 3.17 1.61 -1.65; H -1.30 1.17 3.51; H 0.20 -2.12 3.31; C 0.31 1.97 -3.45; C -2.33 -3.18 -0.63"}}, "cell 5": {"energy_above_the_free_gas_eV": {"r²SCAN+rVV10": -0.09, "rev-vdW-DF2": -0.03, "PBE0-D3(BJ)": -0.09, "r²SCAN": 0.18}, "r²SCAN+rVV10": {"zero-point_energy_above_the_free_gas's_eV": 0.04, "gas's_wavenumbers_per_cm": [70, 100, 120, 170, 210, 2140], "gas's_bonds_Å": [1.14], "nearest_contacts_Å": "C···H 2.46, O···H 2.56, O···H 2.60, C···H 2.60, C···H 2.67, O···H 2.69", "gas's_Bader_charge": -0.06, "from_its_centre_to_the_untouched_film's_nearest_atom_Å": 2.3, "film's_largest_move_Å": "H 0.29", "film's_strain_energy_eV": 0.05, "film's_bonds_changed": "none", "gas's_atoms_from_its_centre_Å": "O 0.13 0.37 -0.29; C -0.18 -0.49 0.39", "film's_atoms_within_4_Å_of_that_centre": "H 2.28 -0.66 0.50; H -2.14 1.28 0.78; H -0.20 -0.96 -2.61; H 1.73 -0.39 2.15; H -1.47 1.31 -2.11; H 2.71 0.21 -1.05; H 0.71 2.86 -0.11; H 1.07 2.32 1.52; C -2.90 0.50 0.67; C 2.62 -0.60 1.53; H -2.79 -0.22 1.49; Si -0.79 -2.26 -2.20; Si -3.09 -0.18 -1.06; C 1.42 2.97 0.71; H -1.45 3.11 0.21; C -2.49 -1.96 -1.35; H -1.29 -2.57 2.10; C 3.11 1.20 -1.25; C -2.56 1.20 -2.18; H 1.55 -3.08 -1.24; H 2.54 1.60 -2.11; C 0.64 -3.44 -1.73; Si 3.12 2.39 0.17"}}}, "notes_on_the_results": {"doubts": ["The gas broke up or bonded to the film in 45 of the learned potential's 1230 relaxations to a site. Those runs are left out. Many starts force it into tight places, so that share isn't a likelihood. Such a reaction could hold it more tightly, or carry it through in another form."]}, "run_times": ["r²SCAN+rVV10 relaxation and vibrations of the free gas, in VASP (2 atoms): 667 s on 16 vCPUs (AMD EPYC).", "single points in r²SCAN+rVV10, then rev-vdW-DF2, then r²SCAN, then PBE0-D3(BJ), in VASP, 16 runs (2 to 146 atoms): 187 to 1,477 s each on 16 vCPUs (AMD EPYC, Intel Xeon).", "r²SCAN+rVV10 relaxation of the film alone, in VASP, 9 runs (144 atoms): 176 to 373 s each on 16 vCPUs (AMD EPYC, Intel Xeon).", "the search for sites and paths with the learned potential PET-MAD-S 1.6, 5 runs (146 atoms): 6,073 to 10,781 s each on 16 vCPUs (AMD EPYC).", "r²SCAN+rVV10 relaxation of the gas at a site, in VASP, 13 runs (146 atoms): 164 to 479 s each on 16 vCPUs (AMD EPYC, Intel Xeon).", "r²SCAN+rVV10 search for the saddle at a top, in VASP, 15 runs (146 atoms): 354 to 763 s each on 16 vCPUs (AMD EPYC, Intel Xeon).", "r²SCAN+rVV10 relaxations from both sides of the highest top, in VASP, 5 runs (146 atoms): 1,415 to 1,908 s each on 16 vCPUs (AMD EPYC, Intel Xeon).", "single points in r²SCAN+rVV10, in VASP, 10 runs (144 atoms): 165 to 306 s each on 16 vCPUs (AMD EPYC, Intel Xeon).", "r²SCAN+rVV10 vibrations of the gas in the held film, in VASP, 10 runs (146 atoms): 603 to 1,054 s each on 16 vCPUs (AMD EPYC, Intel Xeon)."]}